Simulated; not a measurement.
{"formula": "SrZn2F7", "space_group": "Cmmm", "property": "band gap", "method": {"name": "HSE06, without phonons or spin–orbit coupling", "program": "dft", "known_error": "In our tests HSE06 and r²SCAN disagreed on which magnets are half-metals, as on Co₂MnSi and Co₂FeSi, and we have no test of one spin's gap against measurement."}, "notes": ["HSE06 exaggerates a metal's splitting of the spins, and can make a half-metal of one that really has no such gap, or no moments.", "The calculation keeps the crystal's symmetry, so it could miss a gap that needs orbitals or charges to order, or atoms to pair.", "The remaining notes are on the crystal's structure and ground state.", "r²SCAN can give a metal moments that are too large, or that the real one lacks, and can choose the wrong order."], "caution": "The crystal's structure or ground state is in some doubt; see the notes after the results.", "structure": {"cell": {"a": 6.428, "b": 10.079, "c": 7.584}, "sites": [["Sr", "2a", 0, 0, 0], ["Sr", "2d", 0, 0, 0.5], ["Zn", "8n", 0, 0.3119, 0.2524], ["F", "4i", 0, 0.3233, 0], ["F", "4j", 0, 0.2654, 0.5], ["F", "4l", 0, 0.5, 0.3178], ["F", "16r", 0.185, 0.1347, 0.2397]], "relaxed_in": "r²SCAN", "starting_structure": "a calculated one from the Alexandria database"}, "values": {"band_gap_eV": 0.0, "gap_of_one_spin_eV": 7.76, "sizes_of_the_largest_moments_within_atomic_spheres_μB": {"F": 0.27, "Zn": 0.12}}, "ground_state": {"method": "r²SCAN", "program": "dft", "energy_above_hull_meV_per_atom": 82, "band_gap_eV": 0.0, "magnetic_order": "ferromagnetic"}, "notes_on_the_results": {"notes": ["It is a half-metal in HSE06: the majority spin has a gap of 7.76 eV, with the Fermi level about 0.6 eV above the gap's lower edge.", "In r²SCAN it is a half-metal too.", "The remaining notes are on the crystal's structure and ground state.", "The crystal's relaxation began in space group Cmmm with 10 atoms in the primitive cell, and didn't keep that symmetry.", "The ground state's Fermi level lies about 0.4 eV below a gap of about 5.6 eV, with 2 holes between them for every 20 atoms. The crystal's carriers and moments are those of holes in its anions' p bands. A functional without exact exchange spreads such holes too far, and so can a hybrid on the same symmetric structure. A real crystal would probably trap them, on single anions or in bonds between two, and not be a magnetic metal."]}, "run_times": {"this_property": ["HSE06 single point with band energies (20 atoms, 84 k-points, bands at 12 k-points, spin-polarised): 1.7 min on 16 vCPUs (AMD EPYC)."]}}